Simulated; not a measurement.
{"formula": "Cs4B9S9", "space_group": "P-1", "property": "surface energy and band edges", "of": {"face": "(1 -1 0)", "termination": "S, with Cs at 0.25 Å beneath it as cut"}, "method": {"name": "r²SCAN on a slab, with HSE06 for the band edges that are marked so", "program": "dft", "known_error": "In our tests on ten faces, ionisation energies were on average 0.4 eV off in HSE06 and 0.8 in r²SCAN, and up to 1.1 and 1.7 too low (MgO), and seven faces' affinities 0.3 and 0.4 eV off on average, and up to 0.9 and 1.2; the surface energy is untested."}, "notes": ["The band edges are the crystal's own, and leave out the face's states in the gap.", "The slab is bare and stoichiometric. A learned potential (PET-OMat) chose its cut and starting positions, from which r²SCAN relaxed it, with its middle held. A reconstruction may have been missed.", "The remaining notes are on the crystal's structure and ground state.", "The gap in r²SCAN is typically 20 to 30% too narrow, by our tests."], "caution": "Some of these results are doubtful; see the notes after them.", "structure": {"cell": {"a": 10.432, "b": 10.465, "c": 10.966, "alpha": 103.44, "beta": 92.16, "gamma": 109.7}, "sites": [["Cs", "2i", 0.0108, 0.1492, 0.3786], ["Cs", "2i", 0.3706, 0.1137, 0.13], ["Cs", "2i", 0.3821, 0.3156, 0.7594], ["Cs", "2i", 0.3787, 0.7445, 0.5297], ["B", "2i", 0.024, 0.3787, 0.8772], ["B", "2i", 0.0315, 0.6618, 0.98], ["B", "2i", 0.0413, 0.4906, 0.1456], ["B", "2i", 0.1332, 0.5615, 0.9179], ["B", "2i", 0.1395, 0.454, 0.0222], ["B", "2i", 0.1414, 0.628, 0.0843], ["B", "2i", 0.1793, 0.8522, 0.3007], ["B", "2i", 0.2302, 0.8237, 0.8565], ["B", "2i", 0.2574, 0.4288, 0.2501], ["S", "2i", 0.0107, 0.232, 0.7362], ["S", "2i", 0.0851, 0.8353, 0.9433], ["S", "2i", 0.1079, 0.4749, 0.2985], ["S", "2i", 0.2577, -0.0007, 0.4314], ["S", "2i", 0.2688, 0.6593, 0.8333], ["S", "2i", 0.2823, 0.776, 0.1935], ["S", "2i", 0.2864, 0.4115, 0.0812], ["S", "2i", 0.3296, 0.9651, 0.7981], ["S", "2i", 0.3697, 0.4067, 0.3607]], "relaxed_in": "r²SCAN", "starting_structure": "a measured one from the Crystallography Open Database", "slab": {"atoms": 132, "thickness_A": 25.4, "surface_cell": {"a": 10.97, "b": 12.03, "gamma": 76.4}}}, "values": {"surface_energy_J_per_m2": 0.14, "ionisation_energy_eV": 5.07, "electron_affinity_eV": 1.61, "ionisation_energy_hse06_eV": 5.51, "electron_affinity_hse06_eV": 1.39, "gap_at_face_eV": 3.16, "filled_surface_states_above_valence_top_eV": 0.3, "tensile_surface_stress_averaged_over_directions_N_per_m": 0.2, "outer_atoms_move_out_from_slab_middle_A": {"S": -0.08}}, "ground_state": {"method": "r²SCAN", "program": "dft", "energy_above_hull_meV_per_atom": 0, "magnetic_order": "none"}, "notes_on_the_results": {"notes": ["The face is weakly bound and r²SCAN lacks long-range dispersion forces, so its surface energy may be too low.", "The cut breaks 12.5 Cs–S (3.49 to 4.07 Å) bonds per nm², besides 1.6 Cs–B (3.84 Å) contacts, for the two new faces together."]}, "run_times": {"this_property": ["The learned potential PET-OMat, first guess at the structure, which DFT may not use (44 atoms): 14 s on 4 vCPUs (AMD EPYC).", "The learned potential PET-OMat, screening and relaxations of candidate slabs, 4 runs: from 2.3 min (at most 128 atoms, 1 face) to 7.5 min (at most 128 atoms, 12 faces) on 16 vCPUs, summing to 17 min.", "r²SCAN relaxation in a fixed cell, 9 runs (4 k-points, cell with vacuum): from 31 s (44 atoms, 5 steps) to 1.8 min (88 atoms, 7 steps) on 16 vCPUs (Intel Xeon), summing to 11 min.", "r²SCAN single point, 16 runs: from 8 s (44 atoms, 12 k-points) to 2.0 min (132 atoms, 4 k-points, cell with vacuum) on 16 vCPUs, summing to 10 min.", "r²SCAN single point with band energies, 5 runs: from 10 s (44 atoms, 8 k-points, bands at 1 k-point) to 4.8 min (132 atoms, 4 k-points, bands at 14 k-points, cell with vacuum) on 16 vCPUs (Intel Xeon), summing to 11 min.", "HSE06 single point with band energies (44 atoms, 8 k-points, bands at 1 k-point): 34 s on 32 vCPUs (Intel Xeon).", "HSE06 single point, 4 runs (cell with vacuum): from 49 s (44 atoms, 4 k-points) to 3.8 min (88 atoms, 4 k-points) on 16 vCPUs, summing to 9.6 min.", "Together these used 16 vCPU-hours.", "These runs were for 5 cuts of its faces together."]}}